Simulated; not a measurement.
{"material": "TiGe₂ on InP(110)", "family": "semiconductors under one contact", "design": {"semiconductor": "InP", "face": "(110)", "contact": "TiGe2"}, "name": "TiGe₂ on InP(110)", "semiconductor": "InP", "semiconductor_face": "(110)", "contact": "TiGe2", "contact_structure": "C54", "contact_space_group": "Fddd", "spin": "none, so any magnetic order is left out", "terminating_element": null, "segregated_element": null, "method": "Periodic cells of alternating semiconductor and contact, each with two interfaces and its own orientation of the contact, which takes the strain. The learned potential PET-MAD chose each cell's endings and arrangement. Our DFT code then relaxed all but the semiconductor's middle in r²SCAN (PAW, 480 eV). A barrier joins r²SCAN's Fermi level to the bulk's HSE06 band edges through the electrostatic potential in that middle, with spin–orbit coupling in the valence edge. It and the interface energy are means of the cell's two interfaces. The interface energy is against the bulk semiconductor and the strained contact, whose strain energy is the learned potential's, at the chemical potentials given, which are in the middle of any range that is left free, and against the pure element for any added atoms. That with no reservoir has each cell at the potentials that favour it least, of those that the two crystals allow. A relaxation has settled once its forces are under 0.12 eV/Å and the next step promises under 0.03 eV, or once they are under 0.35 eV/Å and two steps have gained under 0.03 eV.", "check_against_measurements": {"summary": "The calculated electron barriers were compared with 84 published values, for cleanly laid metals and a few silicides on 16 semiconductors, and their difference between two semiconductors under one contact was 0.42 eV off (root mean square), or 0.38 eV without two partly finished cases. Diamond, SiC, GaN and ZnO were then set aside, as their barriers had been 0.6 to 1.2 eV off in separate checks of changing the contact, and on the other eleven it was 0.30 eV off, against 0.58 eV for predicting none, with barriers that were 0.16 eV too low on average, and nearly 0.4 eV on ZnS, ZnTe and CdTe. The difference between two contacts on one III–V crystal was worse than predicting none, and so was that between two nitrides or other such compounds on Si or Ge. On Ge, counting a later comparison, six of the seven contacts that were calculated under 0.35 eV measure 0.49 to 0.60. The ordered alloys, InAs, GaSb, AlSb, AlP, BP, BAs, BeTe, CdSe, the polar faces of CdS, compound contacts on any of these but Si and Ge, hole barriers, interface energies and the effect of changing the face are unchecked.", "properties": {"electron barrier": {"bar": "missed, with an error in a change of 0.42 eV, against a bar of 0.40 and 1.50 for predicting no change, once two partly finished cases are counted", "least_change_taken_as_resolved": "0.45 eV"}}, "failed": {"a barrier's change between two contacts on one III–V crystal": "an error in a change of 0.22 eV, against a bar of 0.40 and 0.17 for predicting no change", "a barrier's change between two nitrides or other such compounds on Si or Ge": "an error in a change of 0.36 eV, against a bar of 0.40 and 0.26 for predicting no change"}}, "notes": ["every interface is clean and at 0 K; the search lets the outer 3 to 4 Å of each crystal mix, which for a reactive metal can take up most or all of the contact, as that may be only 11 Å thick", "the search is short and can miss the lowest arrangement, and the barriers have no image lowering or band bending", "the k-mesh is shifted to leave out the zone's centre, so states at a band's very edge aren't sampled; a negative barrier means that the Fermi level lies in the band, and its size is rough", "VASP supplied the band edges' small steps from the k-mesh to the true extrema, and the spin–orbit shift"], "caution": "Some of these results are doubtful; see the notes after them.", "electron_barrier_eV": 0.19, "hole_barrier_eV": 1.14, "hse06_band_gap_eV": 1.34, "interface_energy_J_per_m2": 0.73, "interface_energy_with_no_reservoir_J_per_m2": 1.21, "values_are": "means over the cells", "cells_without_a_result": 0, "barrier_standard_error_eV": 0.07, "barrier_standard_error_is": "from the 0.14 eV by which such a contact's cells usually scatter", "chemical_potentials_against_the_elements_eV": {"In": -0.38, "P": -0.38, "Ti": -0.6, "Ge": -0.3}, "cells": [{"contact_face": "(111)", "contact_strains_percent": [5.2, -3.9], "area_angstrom2": 49.3, "formula": "Ge24In25P29Ti16", "electron_barrier_eV": 0.22, "hole_barrier_eV": 1.11, "interface_energy_J_per_m2": 0.53, "rough_electron_barriers_at_the_semiconductors_upper_and_lower_faces_from_the_field_in_its_middle_eV": [0.16, 0.29], "k_mesh": [4, 4, 1], "largest_force_eV_per_angstrom": 0.11, "relaxation_settled": true, "thickest_mixed_layer_angstrom": 0.1, "contact_atoms": 40, "contact_atoms_over_3.6_angstrom_from_the_semiconductors": 24, "structure_from_the_learned_potential": {"lattice_angstrom": [[0.0, 5.904, 0.0], [-8.349, 0.0, 0.0], [-1.095, -0.238, 40.843]], "species": ["Ge", "Ge", "Ge", "Ge", "Ge", "Ge", "Ti", "Ti", "Ti", "P", "Ti", "P", "P", "In", "P", "In", "In", "P", "In", "P", "P", "In", "P", "In", "P", "In", "In", "In", "P", "P", "In", "In", "P", "P", "In", "In", "P", "P", "In", "In", "P", "P", "In", "In", "P", "P", "In", "In", "P", "P", "In", "In", "P", "P", "P", "In", "P", "In", "In", "In", "P", "P", "P", "P", "Ti", "Ti", "Ti", "Ti", "Ge", "Ge", "Ge", "Ge", "Ge", "Ge", "Ge", "Ge", "Ti", "Ti", "Ti", "Ti", "Ge", "Ge", "Ge", "Ge", "Ge", "Ge", "Ge", "Ge", "Ti", "Ti", "Ti", "Ti", "Ge", "Ge"], "cartesian_positions_angstrom": [[-0.805, 0.761, -17.169], [-4.903, 3.793, -17.062], [-6.603, 1.812, -16.751], [-2.396, 4.602, -16.614], [-7.346, 4.767, -15.775], [-3.14, 1.707, -15.683], [-0.645, 2.743, -15.589], [-4.974, 5.793, -15.493], [-1.398, 5.724, -14.544], [-7.59, 0.938, -14.42], [-6.109, 2.845, -14.264], [-4.209, 4.521, -13.516], [0.052, 3.959, -13.402], [-2.325, 2.826, -13.216], [-6.225, 1.683, -11.728], [-8.219, 0.062, -11.52], [-4.352, 5.9, -11.381], [-2.136, 1.291, -11.276], [-6.259, 2.911, -9.468], [-8.307, 4.451, -9.436], [-4.193, 4.401, -9.339], [-2.057, 2.996, -9.336], [-6.268, 1.486, -7.336], [0.016, 5.894, -7.31], [-2.073, 1.469, -7.292], [-4.184, 5.918, -7.283], [-2.087, 2.952, -5.218], [-6.262, 2.952, -5.218], [-4.174, 4.428, -5.218], [0.0, 4.428, -5.218], [0.0, 0.0, -3.131], [-4.174, 0.0, -3.131], [-2.087, 1.476, -3.131], [-6.262, 1.476, -3.131], [-6.262, 2.952, -1.044], [-2.087, 2.952, -1.044], [0.0, 4.428, -1.044], [-4.174, 4.428, -1.044], [-4.174, 0.0, 1.044], [0.0, 0.0, 1.044], [-6.262, 1.476, 1.044], [-2.087, 1.476, 1.044], [-2.087, 2.952, 3.131], [-6.262, 2.952, 3.131], [-4.174, 4.428, 3.131], [0.0, 4.428, 3.131], [0.0, 0.0, 5.218], [-4.174, 0.0, 5.218], [-2.087, 1.476, 5.218], [-6.262, 1.476, 5.218], [-2.068, 2.987, 7.258], [-6.289, 2.96, 7.267], [-4.19, 4.428, 7.316], [-8.341, 4.468, 7.383], [-2.054, 1.434, 9.291], [-4.199, 0.065, 9.37], [-6.311, 1.526, 9.385], [-8.342, 5.854, 9.579], [-2.122, 2.962, 11.273], [-6.254, 3.273, 11.276], [-4.094, 4.552, 11.491], [-0.119, 4.471, 11.969], [-6.037, 1.269, 12.902], [-2.304, 1.42, 13.375], [-8.25, 2.344, 13.657], [-4.153, 5.685, 13.7], [-0.82, 5.5, 14.534], [-4.776, 2.38, 14.735], [-2.469, 3.559, 14.734], [-6.648, 0.333, 14.957], [-7.364, 3.612, 15.694], [-3.164, 0.535, 15.978], [-4.874, 4.471, 16.189], [-0.639, 1.517, 16.241], [-5.779, 1.436, 17.209], [-1.553, 4.382, 17.142], [-7.54, 5.434, 17.598], [-3.374, 2.535, 17.534], [-4.118, 5.436, 18.51], [-8.283, 2.498, 18.504], [-5.884, 3.538, 18.809], [-1.694, 0.576, 18.804], [-6.705, 0.581, 19.823], [-2.54, 3.517, 19.778], [-4.158, 1.489, 20.167], [-8.346, 4.447, 20.169], [-5.026, 4.416, 21.182], [-0.837, 1.453, 21.128], [-6.785, 2.525, 21.503], [-2.619, 5.446, 21.446], [-3.394, 2.5, 22.449], [-7.529, 5.484, 22.409], [-5.148, 0.607, 22.776], [-0.958, 3.55, 22.719]]}, "structure_relaxed_in_r2scan": {"lattice_angstrom": [[0.0, 5.904, 0.0], [-8.349, 0.0, 0.0], [-0.991, -0.201, 40.787]], "species": ["Ge", "Ge", "Ge", "Ge", "Ge", "Ge", "Ti", "Ti", "Ti", "P", "Ti", "P", "P", "In", "P", "In", "In", "P", "In", "P", "P", "In", "P", "In", "P", "In", "In", "In", "P", "P", "In", "In", "P", "P", "In", "In", "P", "P", "In", "In", "P", "P", "In", "In", "P", "P", "In", "In", "P", "P", "In", "In", "P", "P", "P", "In", "P", "In", "In", "In", "P", "P", "P", "P", "Ti", "Ti", "Ti", "Ti", "Ge", "Ge", "Ge", "Ge", "Ge", "Ge", "Ge", "Ge", "Ti", "Ti", "Ti", "Ti", "Ge", "Ge", "Ge", "Ge", "Ge", "Ge", "Ge", "Ge", "Ti", "Ti", "Ti", "Ti", "Ge", "Ge"], "cartesian_positions_angstrom": [[-0.742, 0.803, -17.174], [-4.887, 3.768, -17.03], [-6.583, 1.816, -16.745], [-2.363, 4.695, -16.642], [-7.372, 4.816, -15.761], [-3.081, 1.652, -15.742], [-0.642, 2.773, -15.592], [-4.997, 5.791, -15.494], [-1.412, 5.721, -14.457], [-7.655, 0.971, -14.386], [-6.164, 2.869, -14.274], [-4.246, 4.522, -13.51], [0.062, 3.963, -13.399], [-2.354, 2.844, -13.299], [-6.212, 1.672, -11.719], [-8.2, 0.052, -11.519], [-4.343, 5.89, -11.379], [-2.128, 1.293, -11.36], [-6.258, 2.897, -9.468], [-8.31, 4.439, -9.43], [-4.189, 4.388, -9.34], [-2.056, 2.973, -9.382], [-6.267, 1.479, -7.326], [0.013, 5.892, -7.316], [-2.073, 1.474, -7.304], [-4.177, 5.914, -7.296], [-2.087, 2.952, -5.218], [-6.262, 2.952, -5.218], [-4.174, 4.428, -5.218], [0.0, 4.428, -5.218], [0.0, 0.0, -3.131], [-4.174, 0.0, -3.131], [-2.087, 1.476, -3.131], [-6.262, 1.476, -3.131], [-6.262, 2.952, -1.044], [-2.087, 2.952, -1.044], [0.0, 4.428, -1.044], [-4.174, 4.428, -1.044], [-4.174, 0.0, 1.044], [0.0, 0.0, 1.044], [-6.262, 1.476, 1.044], [-2.087, 1.476, 1.044], [-2.087, 2.952, 3.131], [-6.262, 2.952, 3.131], [-4.174, 4.428, 3.131], [0.0, 4.428, 3.131], [0.0, 0.0, 5.218], [-4.174, 0.0, 5.218], [-2.087, 1.476, 5.218], [-6.262, 1.476, 5.218], [-2.066, 2.994, 7.272], [-6.293, 2.961, 7.282], [-4.193, 4.438, 7.32], [-8.341, 4.478, 7.383], [-2.056, 1.445, 9.298], [-4.206, 0.086, 9.382], [-6.317, 1.551, 9.409], [-8.346, 5.856, 9.606], [-2.136, 2.952, 11.301], [-6.288, 3.32, 11.302], [-4.094, 4.563, 11.482], [-0.153, 4.51, 11.976], [-6.099, 1.344, 12.93], [-2.295, 1.364, 13.373], [-8.296, 2.355, 13.658], [-4.196, 5.667, 13.716], [-0.832, 5.438, 14.573], [-4.791, 2.366, 14.771], [-2.506, 3.521, 14.7], [-6.656, 0.181, 14.889], [-7.44, 3.518, 15.776], [-3.212, 0.495, 16.003], [-4.904, 4.426, 16.242], [-0.688, 1.47, 16.255], [-5.823, 1.426, 17.149], [-1.584, 4.352, 17.119], [-7.56, 5.417, 17.594], [-3.394, 2.511, 17.54], [-4.129, 5.442, 18.544], [-8.28, 2.48, 18.524], [-5.853, 3.484, 18.826], [-1.69, 0.547, 18.808], [-6.67, 0.564, 19.819], [-2.491, 3.527, 19.781], [-4.157, 1.544, 20.146], [-8.333, 4.483, 20.141], [-4.995, 4.442, 21.133], [-0.823, 1.501, 21.086], [-6.752, 2.553, 21.459], [-2.608, 5.488, 21.442], [-3.344, 2.542, 22.459], [-7.469, 5.496, 22.401], [-5.061, 0.604, 22.719], [-0.894, 3.576, 22.701]]}}, {"contact_face": "(111)", "contact_strains_percent": [5.1, -3.8], "area_angstrom2": 98.6, "formula": "Ge54In42P47Ti33", "electron_barrier_eV": 0.33, "hole_barrier_eV": 1.01, "interface_energy_J_per_m2": 0.73, "rough_electron_barriers_at_the_semiconductors_upper_and_lower_faces_from_the_field_in_its_middle_eV": [0.47, 0.18], "k_mesh": [4, 4, 1], "largest_force_eV_per_angstrom": 0.114, "relaxation_settled": true, "thickest_mixed_layer_angstrom": 1.5, "contact_atoms": 87, "contact_atoms_over_3.6_angstrom_from_the_semiconductors": 54, "structure_from_the_learned_potential": {"lattice_angstrom": [[8.349, 5.904, 0.0], [-8.349, 5.904, 0.0], [0.993, -5.098, 37.368]], "species": ["Ge", "Ge", "Ge", "Ge", "Ge", "Ge", "Ge", "Ge", "Ge", "Ge", "Ti", "Ti", "Ge", "Ti", "Ti", "Ge", "Ti", "Ti", "Ti", "P", "Ge", "Ti", "P", "Ge", "P", "P", "In", "Ti", "In", "P", "In", "In", "P", "In", "P", "P", "In", "In", "P", "P", "P", "In", "In", "P", "In", "In", "In", "In", "In", "P", "P", "P", "P", "In", "In", "In", "In", "P", "P", "P", "P", "In", "In", "In", "In", "P", "P", "P", "P", "In", "In", "In", "In", "P", "P", "P", "P", "In", "In", "In", "In", "P", "P", "P", "P", "In", "In", "In", "In", "P", "P", "P", "P", "P", "P", "In", "In", "In", "P", "P", "In", "In", "P", "In", "P", "In", "P", "P", "In", "P", "P", "P", "Ge", "Ge", "Ge", "Ti", "Ge", "Ti", "Ti", "Ti", "Ge", "Ge", "Ti", "Ti", "Ti", "Ti", "Ge", "Ge", "Ge", "Ge", "Ge", "Ge", "Ge", "Ge", "Ge", "Ge", "Ge", "Ge", "Ge", "Ge", "Ti", "Ti", "Ti", "Ti", "Ti", "Ti", "Ti", "Ti", "Ge", "Ge", "Ge", "Ge", "Ge", "Ge", "Ge", "Ge", "Ge", "Ge", "Ge", "Ge", "Ge", "Ge", "Ge", "Ge", "Ti", "Ti", "Ti", "Ti", "Ti", "Ti", "Ti", "Ti", "Ge", "Ge", "Ge", "Ge"], "cartesian_positions_angstrom": [[-2.939, 7.702, -15.163], [3.259, 9.184, -15.104], [1.205, 4.758, -15.091], [7.469, 6.299, -15.035], [3.762, 3.812, -14.93], [-2.532, 2.374, -14.792], [-6.723, 5.313, -14.73], [-0.452, 6.743, -14.73], [0.758, 2.278, -13.738], [2.835, 6.693, -13.718], [-0.91, 4.275, -13.61], [1.112, 8.669, -13.591], [-1.228, 9.82, -13.57], [5.296, 5.802, -13.554], [-4.973, 7.321, -13.532], [-3.351, 5.235, -13.484], [2.583, 4.072, -12.666], [4.5, 8.582, -12.615], [-1.743, 7.296, -12.522], [-3.357, 9.265, -12.446], [-5.696, 4.537, -12.358], [-7.961, 5.906, -12.348], [6.373, 7.157, -11.65], [0.439, 5.306, -11.548], [2.026, 1.786, -11.452], [0.42, 7.621, -11.37], [3.276, 6.499, -10.919], [6.079, 4.848, -10.869], [-3.955, 6.509, -10.842], [-0.054, 10.646, -9.76], [-1.726, 8.263, -9.683], [-2.119, 2.876, -9.501], [-4.248, 4.37, -9.429], [1.892, 8.858, -9.449], [-0.024, 4.384, -9.395], [4.204, 4.536, -9.346], [2.124, 2.996, -9.213], [-0.032, 11.775, -7.399], [-2.085, 1.505, -7.338], [2.035, 7.407, -7.312], [-2.046, 7.356, -7.318], [-4.137, 5.854, -7.298], [0.003, 5.867, -7.291], [-6.244, 7.31, -7.258], [4.169, 5.973, -7.24], [-2.087, 8.855, -5.218], [2.087, 2.952, -5.218], [2.087, 8.855, -5.218], [-2.087, 2.952, -5.218], [-4.174, 4.428, -5.218], [0.0, 10.331, -5.218], [0.0, 4.428, -5.218], [4.174, 4.428, -5.218], [0.0, 0.0, -3.131], [4.174, 5.904, -3.131], [-4.174, 5.904, -3.131], [0.0, 5.904, -3.131], [-2.087, 7.38, -3.131], [-6.262, 7.38, -3.131], [2.087, 7.38, -3.131], [6.262, 7.38, -3.131], [2.087, 2.952, -1.044], [-2.087, 2.952, -1.044], [-2.087, 8.855, -1.044], [2.087, 8.855, -1.044], [0.0, 10.331, -1.044], [4.174, 4.428, -1.044], [-4.174, 4.428, -1.044], [0.0, 4.428, -1.044], [4.174, 5.904, 1.044], [0.0, 5.904, 1.044], [-8.349, 5.904, 1.044], [-4.174, 5.904, 1.044], [-6.262, 7.38, 1.044], [6.262, 7.38, 1.044], [-2.087, 7.38, 1.044], [2.087, 7.38, 1.044], [-2.087, 2.952, 3.131], [2.087, 8.855, 3.131], [2.087, 2.952, 3.131], [-2.087, 8.855, 3.131], [4.174, 4.428, 3.131], [0.0, 4.428, 3.131], [0.0, 10.331, 3.131], [-4.174, 4.428, 3.131], [0.0, 5.904, 5.218], [-4.174, 5.904, 5.218], [4.174, 5.904, 5.218], [0.0, 0.0, 5.218], [6.262, 7.38, 5.218], [2.087, 7.38, 5.218], [-6.262, 7.38, 5.218], [-2.087, 7.38, 5.218], [4.204, 4.346, 7.179], [-0.052, 4.331, 7.184], [2.121, 8.962, 7.252], [2.094, 2.967, 7.283], [-2.156, 2.904, 7.357], [-0.029, 10.341, 7.369], [-4.147, 4.492, 7.385], [-2.102, 8.764, 7.413], [-0.231, 5.97, 9.069], [2.025, 7.24, 9.16], [4.21, 5.832, 9.182], [-6.107, 7.408, 9.34], [-8.21, 5.864, 9.483], [6.28, 7.314, 9.542], [-2.241, 7.447, 9.647], [-4.19, 5.557, 9.83], [0.006, 4.432, 11.105], [2.351, 7.684, 11.27], [4.18, 4.411, 11.309], [2.916, 2.467, 11.378], [-2.661, 2.019, 11.814], [-6.936, 4.953, 11.858], [-2.57, 8.324, 12.105], [-0.708, 6.428, 12.135], [-4.663, 3.71, 12.225], [1.964, 5.353, 12.318], [-0.342, 0.945, 12.341], [-0.776, 10.17, 13.133], [-2.95, 5.694, 13.186], [0.969, 8.213, 13.267], [-1.105, 3.787, 13.27], [-5.342, 6.69, 13.342], [5.196, 5.302, 13.342], [1.334, 2.82, 13.457], [3.534, 7.272, 13.617], [-3.702, 8.691, 14.42], [-5.839, 4.247, 14.502], [0.479, 5.764, 14.513], [-1.578, 1.339, 14.554], [-3.266, 3.346, 14.802], [3.016, 4.75, 14.807], [-1.162, 7.818, 14.809], [-7.432, 6.258, 14.864], [0.094, 3.267, 15.81], [-4.049, 6.212, 15.717], [6.374, 4.711, 15.723], [2.181, 7.663, 15.821], [2.571, 2.294, 16.085], [-1.606, 5.268, 16.111], [0.472, 9.667, 16.118], [4.672, 6.731, 16.144], [-4.462, 3.693, 17.113], [-0.297, 0.74, 17.122], [1.813, 5.167, 17.107], [-2.388, 8.103, 17.084], [-1.974, 2.754, 17.398], [-6.13, 5.711, 17.397], [4.32, 4.227, 17.379], [0.103, 7.171, 17.424], [1.361, 2.715, 18.39], [-2.824, 5.661, 18.398], [-0.751, 10.091, 18.4], [3.426, 7.147, 18.417], [-0.297, 4.702, 18.691], [-4.477, 7.652, 18.693], [5.948, 6.171, 18.706], [1.774, 9.129, 18.691], [3.006, 4.66, 19.671], [-1.17, 7.612, 19.69], [-7.436, 6.125, 19.69], [-3.246, 3.174, 19.662], [-2.836, 9.63, 19.998], [1.321, 6.676, 20.021], [-4.941, 5.191, 19.965], [-0.734, 2.239, 19.974], [-1.487, 5.131, 20.97], [2.63, 2.157, 20.977], [4.718, 6.587, 21.005], [0.545, 9.534, 20.959], [0.959, 4.166, 21.316], [-3.242, 7.133, 21.329], [7.204, 5.652, 21.356], [3.001, 8.593, 21.34]]}, "structure_relaxed_in_r2scan": {"lattice_angstrom": [[8.349, 5.904, 0.0], [-8.349, 5.904, 0.0], [0.961, -5.1, 37.331]], "species": ["Ge", "Ge", "Ge", "Ge", "Ge", "Ge", "Ge", "Ge", "Ge", "Ge", "Ti", "Ti", "Ge", "Ti", "Ti", "Ge", "Ti", "Ti", "Ti", "P", "Ge", "Ti", "P", "Ge", "P", "P", "In", "Ti", "In", "P", "In", "In", "P", "In", "P", "P", "In", "In", "P", "P", "P", "In", "In", "P", "In", "In", "In", "In", "In", "P", "P", "P", "P", "In", "In", "In", "In", "P", "P", "P", "P", "In", "In", "In", "In", "P", "P", "P", "P", "In", "In", "In", "In", "P", "P", "P", "P", "In", "In", "In", "In", "P", "P", "P", "P", "In", "In", "In", "In", "P", "P", "P", "P", "P", "P", "In", "In", "In", "P", "P", "In", "In", "P", "In", "P", "In", "P", "P", "In", "P", "P", "P", "Ge", "Ge", "Ge", "Ti", "Ge", "Ti", "Ti", "Ti", "Ge", "Ge", "Ti", "Ti", "Ti", "Ti", "Ge", "Ge", "Ge", "Ge", "Ge", "Ge", "Ge", "Ge", "Ge", "Ge", "Ge", "Ge", "Ge", "Ge", "Ti", "Ti", "Ti", "Ti", "Ti", "Ti", "Ti", "Ti", "Ge", "Ge", "Ge", "Ge", "Ge", "Ge", "Ge", "Ge", "Ge", "Ge", "Ge", "Ge", "Ge", "Ge", "Ge", "Ge", "Ti", "Ti", "Ti", "Ti", "Ti", "Ti", "Ti", "Ti", "Ge", "Ge", "Ge", "Ge"], "cartesian_positions_angstrom": [[-2.93, 7.737, -15.144], [3.255, 9.166, -15.091], [1.217, 4.787, -15.078], [7.491, 6.3, -15.042], [3.762, 3.822, -14.933], [-2.525, 2.336, -14.795], [-6.719, 5.32, -14.76], [-0.452, 6.734, -14.724], [0.743, 2.29, -13.788], [2.793, 6.685, -13.645], [-0.907, 4.266, -13.621], [1.094, 8.688, -13.556], [-1.268, 9.809, -13.585], [5.286, 5.801, -13.588], [-4.972, 7.313, -13.526], [-3.344, 5.234, -13.49], [2.532, 4.072, -12.695], [4.465, 8.588, -12.667], [-1.775, 7.349, -12.528], [-3.437, 9.314, -12.432], [-5.724, 4.563, -12.373], [-7.976, 5.921, -12.41], [6.296, 7.151, -11.62], [0.401, 5.3, -11.528], [2.031, 1.799, -11.446], [0.368, 7.603, -11.366], [3.384, 6.497, -10.86], [6.178, 4.81, -10.909], [-3.969, 6.521, -10.841], [-0.008, 10.61, -9.74], [-1.725, 8.227, -9.656], [-2.117, 2.88, -9.488], [-4.247, 4.387, -9.432], [1.936, 8.812, -9.53], [-0.024, 4.385, -9.375], [4.261, 4.513, -9.351], [2.139, 3.014, -9.227], [-0.03, 11.767, -7.408], [-2.076, 1.506, -7.321], [2.054, 7.414, -7.327], [-2.051, 7.35, -7.295], [-4.143, 5.857, -7.304], [0.015, 5.88, -7.285], [-6.246, 7.32, -7.258], [4.18, 5.97, -7.251], [-2.087, 8.855, -5.218], [2.087, 2.952, -5.218], [2.087, 8.855, -5.218], [-2.087, 2.952, -5.218], [-4.174, 4.428, -5.218], [0.0, 10.331, -5.218], [0.0, 4.428, -5.218], [4.174, 4.428, -5.218], [0.0, 0.0, -3.131], [4.174, 5.904, -3.131], [-4.174, 5.904, -3.131], [0.0, 5.904, -3.131], [-2.087, 7.38, -3.131], [-6.262, 7.38, -3.131], [2.087, 7.38, -3.131], [6.262, 7.38, -3.131], [2.087, 2.952, -1.044], [-2.087, 2.952, -1.044], [-2.087, 8.855, -1.044], [2.087, 8.855, -1.044], [0.0, 10.331, -1.044], [4.174, 4.428, -1.044], [-4.174, 4.428, -1.044], [0.0, 4.428, -1.044], [4.174, 5.904, 1.044], [0.0, 5.904, 1.044], [-8.349, 5.904, 1.044], [-4.174, 5.904, 1.044], [-6.262, 7.38, 1.044], [6.262, 7.38, 1.044], [-2.087, 7.38, 1.044], [2.087, 7.38, 1.044], [-2.087, 2.952, 3.131], [2.087, 8.855, 3.131], [2.087, 2.952, 3.131], [-2.087, 8.855, 3.131], [4.174, 4.428, 3.131], [0.0, 4.428, 3.131], [0.0, 10.331, 3.131], [-4.174, 4.428, 3.131], [0.0, 5.904, 5.218], [-4.174, 5.904, 5.218], [4.174, 5.904, 5.218], [0.0, 0.0, 5.218], [6.262, 7.38, 5.218], [2.087, 7.38, 5.218], [-6.262, 7.38, 5.218], [-2.087, 7.38, 5.218], [4.207, 4.349, 7.18], [-0.054, 4.338, 7.196], [2.125, 8.953, 7.263], [2.093, 2.969, 7.294], [-2.15, 2.89, 7.377], [-0.023, 10.338, 7.362], [-4.143, 4.479, 7.364], [-2.1, 8.756, 7.426], [-0.217, 5.977, 9.087], [2.045, 7.238, 9.187], [4.219, 5.82, 9.195], [-6.09, 7.405, 9.338], [-8.174, 5.842, 9.496], [6.292, 7.289, 9.575], [-2.246, 7.428, 9.648], [-4.184, 5.49, 9.842], [0.023, 4.407, 11.118], [2.407, 7.647, 11.317], [4.201, 4.364, 11.309], [2.954, 2.422, 11.37], [-2.678, 2.098, 11.811], [-6.965, 4.959, 11.883], [-2.534, 8.326, 12.125], [-0.659, 6.443, 12.105], [-4.675, 3.742, 12.272], [2.012, 5.326, 12.286], [-0.412, 0.959, 12.317], [-0.784, 10.192, 13.168], [-2.921, 5.724, 13.179], [0.991, 8.261, 13.289], [-1.101, 3.809, 13.278], [-5.303, 6.696, 13.351], [5.198, 5.316, 13.331], [1.346, 2.823, 13.485], [3.562, 7.266, 13.642], [-3.682, 8.705, 14.424], [-5.815, 4.279, 14.537], [0.511, 5.766, 14.505], [-1.577, 1.371, 14.555], [-3.277, 3.341, 14.81], [3.037, 4.748, 14.809], [-1.162, 7.774, 14.814], [-7.446, 6.251, 14.827], [0.12, 3.244, 15.814], [-4.021, 6.194, 15.715], [6.408, 4.694, 15.729], [2.193, 7.642, 15.81], [2.61, 2.311, 16.063], [-1.577, 5.257, 16.096], [0.503, 9.67, 16.109], [4.706, 6.726, 16.143], [-4.477, 3.717, 17.118], [-0.308, 0.747, 17.093], [1.793, 5.18, 17.096], [-2.394, 8.127, 17.076], [-1.991, 2.77, 17.396], [-6.156, 5.73, 17.381], [4.304, 4.248, 17.394], [0.09, 7.199, 17.412], [1.371, 2.734, 18.374], [-2.814, 5.686, 18.381], [-0.744, 10.11, 18.392], [3.414, 7.163, 18.387], [-0.303, 4.69, 18.676], [-4.494, 7.64, 18.667], [5.922, 6.17, 18.677], [1.747, 9.107, 18.672], [2.995, 4.659, 19.66], [-1.184, 7.6, 19.667], [-7.457, 6.122, 19.659], [-3.24, 3.184, 19.66], [-2.85, 9.636, 19.972], [1.306, 6.683, 19.966], [-4.952, 5.196, 19.929], [-0.741, 2.25, 19.958], [-1.537, 5.135, 20.939], [2.569, 2.166, 20.946], [4.674, 6.594, 20.982], [0.492, 9.553, 20.936], [0.901, 4.189, 21.292], [-3.288, 7.174, 21.316], [7.151, 5.684, 21.335], [2.97, 8.622, 21.275]]}}, {"contact_face": "(100)", "contact_strains_percent": [2.1, -3.9], "area_angstrom2": 73.9, "formula": "Ge40In36P37Ti25", "electron_barrier_eV": 0.1, "hole_barrier_eV": 1.24, "interface_energy_J_per_m2": 0.94, "rough_electron_barriers_at_the_semiconductors_upper_and_lower_faces_from_the_field_in_its_middle_eV": [-0.01, 0.2], "k_mesh": [4, 2, 1], "largest_force_eV_per_angstrom": 0.039, "relaxation_settled": true, "thickest_mixed_layer_angstrom": 1.3, "contact_atoms": 65, "contact_atoms_over_3.6_angstrom_from_the_semiconductors": 41, "structure_from_the_learned_potential": {"lattice_angstrom": [[0.0, 5.904, 0.0], [-12.523, 0.0, 0.0], [-5.521, -0.173, 39.547]], "species": ["Ge", "Ti", "Ti", "Ge", "Ge", "Ge", "Ti", "Ge", "Ge", "Ti", "Ge", "Ge", "Ge", "Ti", "Ti", "Ge", "Ge", "Ti", "Ti", "In", "In", "P", "P", "In", "P", "P", "P", "In", "In", "In", "P", "P", "In", "P", "In", "In", "P", "In", "In", "In", "P", "P", "P", "In", "In", "In", "P", "P", "P", "In", "In", "In", "P", "P", "P", "In", "In", "In", "P", "P", "P", "In", "In", "In", "P", "P", "P", "In", "In", "In", "P", "P", "P", "P", "In", "In", "P", "In", "P", "In", "P", "In", "P", "In", "P", "P", "In", "P", "Ti", "P", "In", "In", "Ti", "Ge", "P", "Ti", "Ge", "Ge", "Ti", "Ti", "Ge", "Ge", "Ge", "Ge", "Ti", "Ge", "Ge", "Ti", "Ge", "Ge", "Ge", "Ge", "Ti", "Ti", "Ti", "Ti", "Ge", "Ge", "Ge", "Ge", "Ge", "Ge", "Ge", "Ge", "Ti", "Ti", "Ti", "Ti", "Ge", "Ge", "Ge", "Ge", "Ge", "Ge", "Ge", "Ge", "Ti", "Ti"], "cartesian_positions_angstrom": [[-11.208, 1.142, -16.379], [-6.958, 5.009, -16.34], [-0.671, 5.043, -16.352], [-8.937, 3.072, -16.314], [-2.673, 3.034, -16.14], [-4.847, 1.057, -16.121], [-10.136, 5.017, -15.242], [-8.232, 0.919, -15.01], [-12.098, 3.252, -14.904], [-3.743, 4.996, -14.875], [-1.701, 0.919, -14.765], [-5.837, 3.363, -14.56], [-11.892, 0.2, -13.865], [-10.044, 2.216, -13.882], [-6.078, 0.632, -13.727], [-8.05, 4.333, -13.677], [-1.733, 3.984, -13.638], [-3.638, 2.13, -13.556], [-0.289, 2.158, -12.546], [-4.087, 5.352, -11.91], [-8.331, 0.184, -11.562], [-5.945, 1.475, -11.537], [-10.51, 1.739, -11.521], [-0.469, 5.357, -11.462], [-2.298, 1.415, -11.41], [-8.29, 4.538, -9.473], [-4.144, 4.429, -9.479], [-6.23, 2.989, -9.439], [-10.347, 3.033, -9.363], [-2.181, 2.836, -9.277], [-0.047, 4.296, -9.242], [-6.261, 1.506, -7.348], [-4.216, 5.871, -7.334], [-10.401, 1.486, -7.324], [-8.32, 5.905, -7.3], [-12.501, 0.028, -7.27], [-2.112, 1.398, -7.229], [-10.436, 2.952, -5.218], [-6.262, 2.952, -5.218], [-2.087, 2.952, -5.218], [0.0, 4.428, -5.218], [-8.349, 4.428, -5.218], [-4.174, 4.428, -5.218], [-8.349, 0.0, -3.131], [-4.174, 0.0, -3.131], [0.0, 0.0, -3.131], [-10.436, 1.476, -3.131], [-6.262, 1.476, -3.131], [-2.087, 1.476, -3.131], [-6.262, 2.952, -1.044], [-2.087, 2.952, -1.044], [-10.436, 2.952, -1.044], [-8.349, 4.428, -1.044], [-4.174, 4.428, -1.044], [0.0, 4.428, -1.044], [-4.174, 0.0, 1.044], [0.0, 0.0, 1.044], [-8.349, 0.0, 1.044], [-6.262, 1.476, 1.044], [-2.087, 1.476, 1.044], [-10.436, 1.476, 1.044], [-2.087, 2.952, 3.131], [-10.436, 2.952, 3.131], [-6.262, 2.952, 3.131], [-4.174, 4.428, 3.131], [0.0, 4.428, 3.131], [-8.349, 4.428, 3.131], [0.0, 0.0, 5.218], [-8.349, 0.0, 5.218], [-4.174, 0.0, 5.218], [-2.087, 1.476, 5.218], [-10.436, 1.476, 5.218], [-6.262, 1.476, 5.218], [-0.003, 4.386, 7.23], [-10.383, 2.991, 7.243], [-2.118, 2.95, 7.318], [-4.21, 4.388, 7.317], [-6.305, 2.904, 7.352], [-8.327, 4.467, 7.368], [-12.5, 0.196, 9.081], [-10.37, 1.54, 9.317], [-4.194, 5.882, 9.356], [-6.267, 1.439, 9.49], [-8.35, 5.847, 9.542], [-2.109, 1.54, 9.544], [-0.171, 4.446, 10.985], [-10.401, 3.029, 11.418], [-4.045, 4.504, 11.621], [-2.112, 0.193, 11.633], [-8.254, 4.513, 11.816], [-6.552, 2.3, 11.91], [-2.004, 2.944, 12.277], [-6.072, 5.008, 13.082], [-10.346, 0.926, 13.092], [-4.135, 0.909, 13.051], [-12.293, 4.94, 13.242], [-1.128, 0.91, 14.176], [-7.494, 0.937, 14.202], [-9.333, 4.861, 14.313], [-3.14, 4.972, 14.311], [-4.95, 3.0, 14.256], [-11.224, 2.95, 14.34], [-1.08, 3.617, 15.268], [-7.299, 3.645, 15.312], [-3.135, 1.832, 15.604], [-5.261, 5.886, 15.561], [-11.433, 5.923, 15.581], [-9.365, 1.863, 15.668], [-8.229, 5.782, 16.798], [-1.956, 5.775, 16.791], [-10.456, 3.849, 16.887], [-4.172, 3.865, 16.844], [-6.212, 1.915, 16.92], [-12.462, 1.913, 16.952], [-12.474, 4.834, 18.176], [-6.222, 4.842, 18.119], [-10.373, 0.856, 18.14], [-4.1, 0.873, 18.083], [-8.275, 2.95, 18.104], [-2.007, 2.922, 18.109], [-11.361, 2.893, 19.476], [-5.16, 2.889, 19.41], [-1.004, 0.882, 19.437], [-7.315, 0.878, 19.42], [-9.339, 4.844, 19.507], [-3.081, 4.84, 19.448], [-3.083, 1.908, 20.607], [-9.344, 1.873, 20.746], [-0.991, 3.824, 20.698], [-7.304, 3.837, 20.723], [-11.382, 5.81, 20.786], [-5.162, 5.87, 20.646], [-2.039, 5.882, 21.97], [-8.294, 5.861, 22.094], [-4.133, 3.835, 21.943], [-10.38, 3.755, 22.186], [-12.429, 1.872, 22.063], [-6.251, 1.9, 21.988]]}, "structure_relaxed_in_r2scan": {"lattice_angstrom": [[0.0, 5.904, 0.0], [-12.523, 0.0, 0.0], [-5.51, -0.156, 39.408]], "species": ["Ge", "Ti", "Ti", "Ge", "Ge", "Ge", "Ti", "Ge", "Ge", "Ti", "Ge", "Ge", "Ge", "Ti", "Ti", "Ge", "Ge", "Ti", "Ti", "In", "In", "P", "P", "In", "P", "P", "P", "In", "In", "In", "P", "P", "In", "P", "In", "In", "P", "In", "In", "In", "P", "P", "P", "In", "In", "In", "P", "P", "P", "In", "In", "In", "P", "P", "P", "In", "In", "In", "P", "P", "P", "In", "In", "In", "P", "P", "P", "In", "In", "In", "P", "P", "P", "P", "In", "In", "P", "In", "P", "In", "P", "In", "P", "In", "P", "P", "In", "P", "Ti", "P", "In", "In", "Ti", "Ge", "P", "Ti", "Ge", "Ge", "Ti", "Ti", "Ge", "Ge", "Ge", "Ge", "Ti", "Ge", "Ge", "Ti", "Ge", "Ge", "Ge", "Ge", "Ti", "Ti", "Ti", "Ti", "Ge", "Ge", "Ge", "Ge", "Ge", "Ge", "Ge", "Ge", "Ti", "Ti", "Ti", "Ti", "Ge", "Ge", "Ge", "Ge", "Ge", "Ge", "Ge", "Ge", "Ti", "Ti"], "cartesian_positions_angstrom": [[-11.177, 1.111, -16.328], [-6.968, 4.978, -16.283], [-0.688, 5.012, -16.259], [-8.984, 3.02, -16.298], [-2.727, 3.007, -16.131], [-4.87, 1.043, -16.097], [-10.152, 4.952, -15.192], [-8.253, 0.866, -14.955], [-12.138, 3.157, -14.932], [-3.738, 4.998, -14.854], [-1.7, 0.956, -14.778], [-5.804, 3.366, -14.528], [-11.922, 0.15, -13.837], [-10.076, 2.161, -13.857], [-6.063, 0.792, -13.717], [-8.043, 4.283, -13.73], [-1.729, 3.99, -13.624], [-3.633, 2.117, -13.53], [-0.286, 2.139, -12.554], [-4.115, 5.301, -11.935], [-8.316, 0.179, -11.669], [-5.906, 1.51, -11.509], [-10.536, 1.694, -11.487], [-0.452, 5.354, -11.462], [-2.304, 1.378, -11.407], [-8.285, 4.57, -9.507], [-4.138, 4.426, -9.482], [-6.229, 2.996, -9.427], [-10.331, 3.045, -9.376], [-2.171, 2.825, -9.302], [-0.046, 4.293, -9.248], [-6.261, 1.507, -7.332], [-4.209, 5.875, -7.354], [-10.404, 1.497, -7.32], [-8.326, 5.91, -7.32], [-12.501, 0.028, -7.291], [-2.11, 1.405, -7.226], [-10.436, 2.952, -5.218], [-6.262, 2.952, -5.218], [-2.087, 2.952, -5.218], [0.0, 4.428, -5.218], [-8.349, 4.428, -5.218], [-4.174, 4.428, -5.218], [-8.349, 0.0, -3.131], [-4.174, 0.0, -3.131], [0.0, 0.0, -3.131], [-10.436, 1.476, -3.131], [-6.262, 1.476, -3.131], [-2.087, 1.476, -3.131], [-6.262, 2.952, -1.044], [-2.087, 2.952, -1.044], [-10.436, 2.952, -1.044], [-8.349, 4.428, -1.044], [-4.174, 4.428, -1.044], [0.0, 4.428, -1.044], [-4.174, 0.0, 1.044], [0.0, 0.0, 1.044], [-8.349, 0.0, 1.044], [-6.262, 1.476, 1.044], [-2.087, 1.476, 1.044], [-10.436, 1.476, 1.044], [-2.087, 2.952, 3.131], [-10.436, 2.952, 3.131], [-6.262, 2.952, 3.131], [-4.174, 4.428, 3.131], [0.0, 4.428, 3.131], [-8.349, 4.428, 3.131], [0.0, 0.0, 5.218], [-8.349, 0.0, 5.218], [-4.174, 0.0, 5.218], [-2.087, 1.476, 5.218], [-10.436, 1.476, 5.218], [-6.262, 1.476, 5.218], [-0.011, 4.387, 7.228], [-10.386, 2.996, 7.245], [-2.123, 2.942, 7.354], [-4.209, 4.403, 7.334], [-6.302, 2.903, 7.381], [-8.327, 4.47, 7.366], [-12.52, 0.174, 9.108], [-10.406, 1.55, 9.307], [-4.186, 5.875, 9.409], [-6.283, 1.44, 9.521], [-8.386, 5.867, 9.546], [-2.117, 1.531, 9.572], [-0.208, 4.401, 11.006], [-10.371, 3.023, 11.437], [-4.048, 4.522, 11.668], [-2.114, 0.221, 11.708], [-8.31, 4.636, 11.858], [-6.569, 2.335, 11.938], [-2.036, 2.959, 12.41], [-6.076, 4.973, 13.085], [-10.295, 0.942, 13.077], [-4.188, 0.884, 13.029], [-12.252, 4.933, 13.22], [-1.05, 0.888, 14.221], [-7.474, 0.94, 14.198], [-9.327, 4.836, 14.304], [-3.162, 4.957, 14.274], [-5.001, 2.982, 14.273], [-11.263, 2.916, 14.372], [-1.051, 3.797, 15.386], [-7.304, 3.703, 15.359], [-3.094, 1.879, 15.514], [-5.26, 5.86, 15.532], [-11.399, 5.858, 15.613], [-9.373, 1.844, 15.64], [-8.254, 5.781, 16.814], [-1.995, 5.826, 16.788], [-10.409, 3.845, 16.894], [-4.131, 3.883, 16.816], [-6.194, 1.91, 16.845], [-12.457, 1.911, 16.868], [-12.476, 4.83, 18.083], [-6.203, 4.84, 18.078], [-10.387, 0.88, 18.136], [-4.115, 0.901, 18.055], [-8.266, 2.909, 18.08], [-2.011, 2.894, 18.07], [-11.37, 2.912, 19.421], [-5.165, 2.884, 19.345], [-0.984, 0.88, 19.361], [-7.293, 0.878, 19.378], [-9.326, 4.842, 19.44], [-3.08, 4.844, 19.36], [-3.066, 1.904, 20.557], [-9.338, 1.873, 20.669], [-0.983, 3.832, 20.618], [-7.279, 3.85, 20.646], [-11.38, 5.812, 20.713], [-5.151, 5.866, 20.58], [-2.017, 5.864, 21.876], [-8.285, 5.855, 21.999], [-4.149, 3.84, 21.837], [-10.374, 3.787, 22.058], [-12.426, 1.87, 21.975], [-6.225, 1.907, 21.917]]}}, {"contact_face": "(111)", "contact_strains_percent": [5.6, -4.3], "area_angstrom2": 98.6, "formula": "Ge55In46P49Ti35", "electron_barrier_eV": 0.12, "hole_barrier_eV": 1.21, "interface_energy_J_per_m2": 0.73, "rough_electron_barriers_at_the_semiconductors_upper_and_lower_faces_from_the_field_in_its_middle_eV": [0.04, 0.2], "k_mesh": [4, 4, 1], "largest_force_eV_per_angstrom": 0.058, "relaxation_settled": true, "thickest_mixed_layer_angstrom": 1.6, "contact_atoms": 90, "contact_atoms_over_3.6_angstrom_from_the_semiconductors": 55, "structure_from_the_learned_potential": {"lattice_angstrom": [[8.349, 5.904, 0.0], [-8.349, 5.904, 0.0], [-6.466, -1.189, 39.574]], "species": ["Ge", "Ge", "Ge", "Ge", "Ge", "Ge", "Ge", "Ge", "Ge", "Ge", "Ge", "Ti", "Ge", "Ti", "Ti", "Ti", "Ti", "Ti", "Ti", "Ti", "Ge", "Ge", "P", "Ge", "P", "Ti", "P", "In", "Ti", "Ge", "P", "In", "P", "P", "In", "P", "In", "In", "P", "In", "P", "In", "In", "In", "P", "P", "In", "P", "In", "In", "In", "In", "P", "P", "P", "P", "In", "In", "In", "In", "P", "P", "P", "P", "In", "In", "In", "In", "P", "P", "P", "P", "In", "In", "In", "In", "P", "P", "P", "P", "In", "In", "In", "In", "P", "P", "P", "P", "In", "In", "In", "In", "P", "P", "P", "P", "P", "In", "In", "In", "In", "P", "P", "P", "In", "In", "P", "P", "P", "P", "In", "In", "In", "P", "In", "In", "P", "In", "Ti", "P", "P", "P", "Ge", "Ge", "Ge", "Ti", "Ti", "Ti", "Ti", "Ge", "Ti", "Ti", "Ti", "Ti", "Ge", "Ge", "Ge", "Ge", "Ge", "Ge", "Ge", "Ge", "Ge", "Ge", "Ge", "Ge", "Ge", "Ge", "Ge", "Ti", "Ti", "Ti", "Ti", "Ti", "Ti", "Ti", "Ti", "Ge", "Ge", "Ge", "Ge", "Ge", "Ge", "Ge", "Ge", "Ge", "Ge", "Ge", "Ge", "Ge", "Ge", "Ge", "Ge", "Ti", "Ti", "Ti", "Ti", "Ti", "Ti", "Ti", "Ti", "Ge", "Ge", "Ge", "Ge"], "cartesian_positions_angstrom": [[-5.433, 7.83, -15.814], [-3.435, 3.391, -15.805], [-1.275, 10.933, -15.756], [0.61, 6.37, -15.777], [1.125, 3.849, -15.536], [-5.185, 5.262, -15.47], [-1.116, 8.369, -15.379], [5.121, 6.825, -15.243], [2.426, 8.278, -14.558], [-1.868, 5.394, -14.515], [0.427, 1.003, -14.297], [-1.294, 2.933, -14.261], [4.38, 3.946, -14.181], [-3.446, 7.332, -14.066], [0.644, 10.27, -14.066], [2.521, 5.757, -14.023], [2.046, 2.893, -13.304], [-0.135, 7.269, -13.293], [-4.293, 4.099, -13.246], [6.46, 6.159, -13.162], [-5.617, 6.255, -12.961], [-1.708, 9.481, -12.897], [0.391, 4.683, -12.904], [1.788, 8.784, -12.194], [-2.612, 2.614, -12.183], [-1.807, 5.089, -11.84], [-2.184, 7.529, -11.693], [4.302, 5.627, -11.496], [-0.246, 2.801, -11.454], [-0.06, 11.638, -11.387], [1.726, 1.455, -11.153], [1.541, 6.341, -10.978], [-4.009, 4.679, -9.653], [-0.052, 4.629, -9.652], [2.312, 9.008, -9.455], [0.048, 10.329, -9.427], [-2.042, 8.782, -9.406], [-2.242, 2.907, -9.332], [4.218, 4.34, -9.284], [2.062, 3.02, -9.174], [2.097, 7.436, -7.374], [-4.14, 5.857, -7.376], [0.008, 5.893, -7.321], [-0.013, 11.782, -7.31], [-2.062, 7.357, -7.305], [6.246, 7.34, -7.279], [4.141, 5.911, -7.273], [-6.27, 7.329, -7.23], [-2.087, 8.855, -5.218], [2.087, 2.952, -5.218], [2.087, 8.855, -5.218], [-2.087, 2.952, -5.218], [-4.174, 4.428, -5.218], [0.0, 10.331, -5.218], [0.0, 4.428, -5.218], [4.174, 4.428, -5.218], [0.0, 0.0, -3.131], [4.174, 5.904, -3.131], [-4.174, 5.904, -3.131], [0.0, 5.904, -3.131], [-2.087, 7.38, -3.131], [-6.262, 7.38, -3.131], [2.087, 7.38, -3.131], [6.262, 7.38, -3.131], [2.087, 2.952, -1.044], [-2.087, 2.952, -1.044], [-2.087, 8.855, -1.044], [2.087, 8.855, -1.044], [0.0, 10.331, -1.044], [4.174, 4.428, -1.044], [-4.174, 4.428, -1.044], [0.0, 4.428, -1.044], [4.174, 5.904, 1.044], [0.0, 5.904, 1.044], [-8.349, 5.904, 1.044], [-4.174, 5.904, 1.044], [-6.262, 7.38, 1.044], [6.262, 7.38, 1.044], [-2.087, 7.38, 1.044], [2.087, 7.38, 1.044], [-2.087, 2.952, 3.131], [2.087, 8.855, 3.131], [2.087, 2.952, 3.131], [-2.087, 8.855, 3.131], [4.174, 4.428, 3.131], [0.0, 4.428, 3.131], [0.0, 10.331, 3.131], [-4.174, 4.428, 3.131], [0.0, 5.904, 5.218], [-4.174, 5.904, 5.218], [4.174, 5.904, 5.218], [0.0, 0.0, 5.218], [6.262, 7.38, 5.218], [2.087, 7.38, 5.218], [-6.262, 7.38, 5.218], [-2.087, 7.38, 5.218], [-4.182, 4.3, 7.198], [-2.128, 8.944, 7.24], [-2.026, 2.938, 7.285], [2.114, 2.964, 7.292], [2.025, 8.812, 7.304], [0.026, 4.449, 7.321], [0.006, 10.357, 7.335], [4.14, 4.525, 7.434], [-4.363, 5.812, 9.154], [0.021, 5.992, 9.332], [-2.045, 1.467, 9.355], [2.032, 1.467, 9.369], [-2.251, 7.315, 9.379], [2.02, 7.545, 9.535], [-0.024, 11.667, 9.611], [4.128, 6.022, 9.609], [-1.731, 9.555, 10.793], [-4.092, 4.418, 11.391], [-1.908, 2.82, 11.458], [2.931, 2.509, 11.555], [-0.265, 4.762, 11.573], [1.757, 9.195, 11.61], [-2.254, 6.173, 11.627], [4.331, 4.699, 11.835], [0.284, 11.343, 12.523], [-1.392, 7.993, 12.911], [-4.607, 5.668, 13.42], [5.826, 6.964, 13.421], [1.457, 3.93, 13.494], [-2.024, 10.354, 13.672], [-4.181, 3.016, 13.707], [-0.062, 6.014, 13.773], [1.753, 1.379, 13.856], [1.81, 7.85, 14.049], [3.483, 5.888, 14.36], [1.376, 10.427, 14.587], [-2.898, 7.407, 14.726], [-0.778, 3.014, 14.782], [-2.445, 4.932, 14.773], [3.769, 3.407, 14.853], [-0.496, 0.494, 14.988], [-0.977, 9.375, 15.806], [5.083, 7.903, 15.907], [0.889, 5.057, 15.993], [-5.419, 6.41, 16.018], [5.413, 5.325, 16.215], [-5.126, 3.789, 16.292], [-0.884, 6.901, 16.334], [1.248, 2.492, 16.35], [2.517, 6.976, 17.149], [0.429, 11.394, 17.301], [-1.656, 4.003, 17.222], [-3.729, 8.452, 17.223], [0.821, 8.9, 17.653], [-1.295, 1.5, 17.596], [-3.337, 5.94, 17.558], [2.916, 4.466, 17.573], [6.338, 4.583, 18.56], [-4.065, 3.115, 18.589], [2.176, 1.635, 18.612], [0.084, 6.064, 18.594], [4.578, 6.493, 18.796], [-5.796, 5.021, 18.911], [0.422, 3.552, 18.89], [-1.627, 7.996, 18.903], [1.824, 8.008, 19.844], [-0.352, 0.645, 19.87], [-2.398, 5.092, 19.854], [3.846, 3.612, 19.852], [2.066, 5.491, 20.232], [0.044, 9.918, 20.213], [-2.117, 2.559, 20.245], [-4.155, 7.0, 20.217], [-0.757, 7.039, 21.215], [5.47, 5.57, 21.129], [-4.916, 4.103, 21.226], [1.269, 2.609, 21.193], [-2.491, 8.975, 21.505], [3.776, 7.484, 21.5], [-6.664, 6.017, 21.483], [-0.429, 4.534, 21.54], [3.062, 4.648, 22.485], [0.886, 9.069, 22.539], [-1.154, 1.734, 22.503], [-3.219, 6.122, 22.48], [1.371, 6.559, 22.855], [-0.822, 11.034, 22.785], [-2.826, 3.652, 22.924], [-4.974, 8.034, 22.795]]}, "structure_relaxed_in_r2scan": {"lattice_angstrom": [[8.349, 5.904, 0.0], [-8.349, 5.904, 0.0], [-6.376, -1.243, 39.556]], "species": ["Ge", "Ge", "Ge", "Ge", "Ge", "Ge", "Ge", "Ge", "Ge", "Ge", "Ge", "Ti", "Ge", "Ti", "Ti", "Ti", "Ti", "Ti", "Ti", "Ti", "Ge", "Ge", "P", "Ge", "P", "Ti", "P", "In", "Ti", "Ge", "P", "In", "P", "P", "In", "P", "In", "In", "P", "In", "P", "In", "In", "In", "P", "P", "In", "P", "In", "In", "In", "In", "P", "P", "P", "P", "In", "In", "In", "In", "P", "P", "P", "P", "In", "In", "In", "In", "P", "P", "P", "P", "In", "In", "In", "In", "P", "P", "P", "P", "In", "In", "In", "In", "P", "P", "P", "P", "In", "In", "In", "In", "P", "P", "P", "P", "P", "In", "In", "In", "In", "P", "P", "P", "In", "In", "P", "P", "P", "P", "In", "In", "In", "P", "In", "In", "P", "In", "Ti", "P", "P", "P", "Ge", "Ge", "Ge", "Ti", "Ti", "Ti", "Ti", "Ge", "Ti", "Ti", "Ti", "Ti", "Ge", "Ge", "Ge", "Ge", "Ge", "Ge", "Ge", "Ge", "Ge", "Ge", "Ge", "Ge", "Ge", "Ge", "Ge", "Ti", "Ti", "Ti", "Ti", "Ti", "Ti", "Ti", "Ti", "Ge", "Ge", "Ge", "Ge", "Ge", "Ge", "Ge", "Ge", "Ge", "Ge", "Ge", "Ge", "Ge", "Ge", "Ge", "Ge", "Ti", "Ti", "Ti", "Ti", "Ti", "Ti", "Ti", "Ti", "Ge", "Ge", "Ge", "Ge"], "cartesian_positions_angstrom": [[-5.464, 7.854, -15.819], [-3.458, 3.387, -15.818], [-1.292, 10.877, -15.806], [0.632, 6.384, -15.803], [1.108, 3.869, -15.561], [-5.182, 5.294, -15.516], [-1.092, 8.337, -15.439], [5.216, 6.807, -15.351], [2.465, 8.276, -14.629], [-1.869, 5.375, -14.536], [0.412, 0.992, -14.389], [-1.305, 2.928, -14.297], [4.353, 3.942, -14.2], [-3.442, 7.332, -14.09], [0.681, 10.275, -14.176], [2.495, 5.776, -14.003], [1.964, 2.936, -13.326], [-0.156, 7.255, -13.3], [-4.314, 4.108, -13.292], [6.452, 6.162, -13.17], [-5.608, 6.294, -12.992], [-1.658, 9.479, -12.938], [0.311, 4.704, -12.905], [1.795, 8.726, -12.266], [-2.619, 2.599, -12.231], [-1.938, 5.111, -11.905], [-2.223, 7.56, -11.701], [4.29, 5.589, -11.541], [-0.279, 2.87, -11.38], [-0.175, 11.774, -11.28], [1.694, 1.479, -11.181], [1.544, 6.346, -10.981], [-3.95, 4.648, -9.663], [0.059, 4.651, -9.618], [2.35, 9.007, -9.527], [0.066, 10.339, -9.439], [-2.042, 8.808, -9.417], [-2.166, 2.842, -9.335], [4.213, 4.366, -9.296], [2.088, 2.999, -9.155], [2.094, 7.467, -7.377], [-4.111, 5.833, -7.406], [0.025, 5.92, -7.316], [-0.014, 11.787, -7.316], [-2.057, 7.373, -7.304], [6.234, 7.323, -7.236], [4.121, 5.92, -7.274], [-6.247, 7.302, -7.215], [-2.087, 8.855, -5.218], [2.087, 2.952, -5.218], [2.087, 8.855, -5.218], [-2.087, 2.952, -5.218], [-4.174, 4.428, -5.218], [0.0, 10.331, -5.218], [0.0, 4.428, -5.218], [4.174, 4.428, -5.218], [0.0, 0.0, -3.131], [4.174, 5.904, -3.131], [-4.174, 5.904, -3.131], [0.0, 5.904, -3.131], [-2.087, 7.38, -3.131], [-6.262, 7.38, -3.131], [2.087, 7.38, -3.131], [6.262, 7.38, -3.131], [2.087, 2.952, -1.044], [-2.087, 2.952, -1.044], [-2.087, 8.855, -1.044], [2.087, 8.855, -1.044], [0.0, 10.331, -1.044], [4.174, 4.428, -1.044], [-4.174, 4.428, -1.044], [0.0, 4.428, -1.044], [4.174, 5.904, 1.044], [0.0, 5.904, 1.044], [-8.349, 5.904, 1.044], [-4.174, 5.904, 1.044], [-6.262, 7.38, 1.044], [6.262, 7.38, 1.044], [-2.087, 7.38, 1.044], [2.087, 7.38, 1.044], [-2.087, 2.952, 3.131], [2.087, 8.855, 3.131], [2.087, 2.952, 3.131], [-2.087, 8.855, 3.131], [4.174, 4.428, 3.131], [0.0, 4.428, 3.131], [0.0, 10.331, 3.131], [-4.174, 4.428, 3.131], [0.0, 5.904, 5.218], [-4.174, 5.904, 5.218], [4.174, 5.904, 5.218], [0.0, 0.0, 5.218], [6.262, 7.38, 5.218], [2.087, 7.38, 5.218], [-6.262, 7.38, 5.218], [-2.087, 7.38, 5.218], [-4.179, 4.294, 7.189], [-2.124, 8.943, 7.259], [-2.029, 2.92, 7.32], [2.123, 2.969, 7.306], [2.017, 8.816, 7.316], [0.019, 4.449, 7.32], [-0.001, 10.367, 7.335], [4.145, 4.536, 7.436], [-4.34, 5.823, 9.142], [0.02, 5.998, 9.342], [-2.054, 1.451, 9.386], [2.026, 1.449, 9.355], [-2.253, 7.353, 9.404], [2.011, 7.571, 9.55], [-0.023, 11.635, 9.649], [4.103, 6.022, 9.659], [-1.814, 9.63, 10.834], [-4.088, 4.401, 11.372], [-1.924, 2.837, 11.482], [2.862, 2.499, 11.548], [-0.269, 4.763, 11.564], [1.744, 9.246, 11.624], [-2.258, 6.189, 11.597], [4.229, 4.695, 11.894], [0.299, 11.424, 12.535], [-1.43, 8.012, 12.904], [-4.592, 5.732, 13.337], [5.788, 6.988, 13.445], [1.391, 3.932, 13.516], [-2.067, 10.357, 13.692], [-4.211, 3.033, 13.702], [-0.066, 6.025, 13.767], [1.737, 1.368, 13.857], [1.795, 7.857, 14.029], [3.46, 5.885, 14.313], [1.338, 10.416, 14.603], [-2.916, 7.428, 14.719], [-0.826, 2.992, 14.806], [-2.477, 4.948, 14.722], [3.715, 3.413, 14.92], [-0.52, 0.496, 14.992], [-1.011, 9.373, 15.795], [5.041, 7.909, 15.934], [0.848, 5.067, 16.01], [-5.416, 6.417, 15.996], [5.393, 5.349, 16.201], [-5.116, 3.835, 16.264], [-0.892, 6.922, 16.324], [1.24, 2.498, 16.322], [2.506, 7.004, 17.209], [0.432, 11.412, 17.284], [-1.664, 4.03, 17.196], [-3.745, 8.459, 17.249], [0.8, 8.911, 17.628], [-1.292, 1.52, 17.588], [-3.356, 5.942, 17.549], [2.9, 4.467, 17.552], [6.373, 4.565, 18.52], [-4.045, 3.094, 18.563], [2.19, 1.61, 18.584], [0.094, 6.049, 18.579], [4.612, 6.48, 18.812], [-5.788, 4.996, 18.872], [0.43, 3.531, 18.88], [-1.618, 7.974, 18.878], [1.825, 7.991, 19.827], [-0.33, 0.634, 19.862], [-2.385, 5.065, 19.841], [3.869, 3.591, 19.831], [2.117, 5.478, 20.198], [0.064, 9.906, 20.179], [-2.06, 2.55, 20.213], [-4.126, 6.972, 20.193], [-0.701, 7.032, 21.146], [5.516, 5.553, 21.104], [-4.886, 4.083, 21.168], [1.332, 2.612, 21.145], [-2.452, 8.948, 21.472], [3.83, 7.472, 21.467], [-6.62, 6.006, 21.462], [-0.383, 4.519, 21.511], [3.116, 4.625, 22.466], [0.972, 9.044, 22.487], [-1.091, 1.692, 22.474], [-3.121, 6.089, 22.444], [1.396, 6.515, 22.795], [-0.746, 10.985, 22.754], [-2.773, 3.597, 22.888], [-4.913, 7.994, 22.761]]}}], "notes_on_the_results": {"notes": ["in cells 1 and 2 the two interfaces together are rich in the semiconductor's anions, as the search could choose among a face's endings and add atoms; a real contact with fewer to draw on could have another barrier", "at electron barriers under 0.09 eV the Fermi level is inside r²SCAN's own conduction band, whose electrons may hold the barrier up", "in 2 of its 4 cells the two crystals have mixed, so the interface isn't abrupt: the barrier there is that of the mixed layer found, and not of the contact's own crystal and face, and the interface energy includes the heat of that reaction, as far as this thin cell and short search let it go", "the search could add or remove atoms at the chemical potentials given, as if from a reservoir, and the interface energy includes what that gained; had the two crystals been their only source, with pure elements left over, the same cells would give 1.21 J/m², or less if those elements reacted in turn"]}, "run_times": ["structure search with the learned potential PET-MAD, 8 runs (94 to 187 atoms): 604 to 1,302 s each on 16 vCPUs (AMD EPYC, Intel Xeon).", "r²SCAN relaxation in our DFT code, 4 runs (94 to 185 atoms): 57 to 325 s each on 16 vCPUs (AMD EPYC).", "r²SCAN single point in our DFT code (94 atoms): 231 s on 16 vCPUs (AMD EPYC).", "r²SCAN single point in our DFT code, 2 runs (176 to 185 atoms): 183 to 302 s each on 60 vCPUs (AMD EPYC).", "r²SCAN single point in our DFT code (138 atoms): 94 s on 16 vCPUs (AMD EPYC)."]}